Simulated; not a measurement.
{"formula": "Ra2AcRuO6", "space_group": "C2/m", "property": "relaxed structure and formation energy", "method": {"name": "r²SCAN", "program": "dft", "known_error": "On oxides and halides in our tests, it missed measured formation enthalpies by 0.07 eV per atom and volumes by 1% on average."}, "notes": ["A learned potential took the relaxation's first steps, and DFT finished it. No distortion of lower symmetry was looked for, except any that an order of spins or orbitals brings, so the crystal may be unstable against one.", "The values with spin–orbit coupling rest on a further run, with no atom moved and the spins started along c. All the others leave it out.", "The hull is built from a list of measured and predicted phases of these elements, in the same method. Most of those were relaxed by a learned potential and then loosely by DFT, which in a few left the potential's cell as it was.", "In our tests the cohesive energies of 22 transition metals missed by 0.4 eV per atom on average, and a compound carries its elements' errors in proportion.", "A label such as O1 counts that element's sites, in the structure's order.", "The formation energy is relative to bcc Ra, fcc Ac, hcp Ru and O₂ molecules.", "Nearly all the compounds of Ra from which the hull is built are copies of like elements' compounds, so a missing competing phase is likelier than usual.", "Radium and actinium have no stable isotopes, so this crystal is radioactive.", "Its gap is called direct or indirect in the zone of the magnetic cell, which is twice as large as the crystal's primitive cell and folds its bands.", "The magnetic orders were compared without spin–orbit coupling, which is strong on Ru, and can change which is lowest.", "r²SCAN can choose the wrong magnetic order, or give one to a crystal that really has none."], "caution": "Some of these results are doubtful; see the notes after them.", "values": {"formation_energy_eV_per_atom": -2.549, "energy_above_hull_meV_per_atom": 0, "cohesive_energy_eV_per_atom": 5.53, "band_gap_eV": 1.24, "gap_is_direct": false, "least_direct_gap_eV": 1.34, "density_g_per_cm3": 8.65, "volume_Å3_per_atom": 16.82, "magnetic_order": "antiferromagnetic", "kind_of_order_is_decided_in_this_method": true, "net_moment_μB_per_formula_unit": 0.0, "formation_energy_with_spin_orbit_eV_per_atom": -2.548, "band_gap_with_spin_orbit_eV": 1.24, "dimensions_of_bonding": 3, "is_polar": false, "nearest_neighbours_Å": {"Ru–O": 1.96, "Ac–O": 2.43, "Ra–O": 2.92}, "neighbours": {"Ra": "12 O at 2.92 to 3.33 Å [RaO₁₂ cuboctahedron]", "Ac": "6 O at 2.43 Å [AcO₆ octahedron]", "Ru": "6 O (2 at 1.96 and 4 at 1.97 Å) [RuO₆ octahedron]", "O1": "1 Ru at 1.96 Å, 1 Ac at 2.43 Å and 4 Ra (1 at 2.92, 2 at 3.11 and 1 at 3.33 Å)", "O2": "1 Ru at 1.97 Å, 1 Ac at 2.43 Å and 4 Ra at 2.98 to 3.24 Å"}, "shortest_distances_of_other_pairs_Å": {"Ra–Ru": 3.78, "Ra–Ac": 3.79}, "lowest_mixture_of_other_formulas": [{"formula": "Ra4AcRu3O12", "space_group": "R-3m", "share_of_atoms": 0.286, "formation_energy_eV_per_atom": -2.276, "structure_is_by_analogy": true}, {"formula": "Ra5Ru2O9(O2)", "space_group": "C2/c", "share_of_atoms": 0.257, "formation_energy_eV_per_atom": -2.17, "structure_is_by_analogy": true}, {"formula": "Ra5Ru2O10", "space_group": "P6_3/mmc", "share_of_atoms": 0.243, "formation_energy_eV_per_atom": -2.238, "structure_is_by_analogy": true}, {"formula": "Ac2O3", "space_group": "P-3m1", "share_of_atoms": 0.214, "formation_energy_eV_per_atom": -3.6, "structure_is_from": "the Materials Project"}], "energy_above_that_mixture_meV_per_atom": -26}, "structure": {"cell": {"a": 10.72, "b": 6.178, "c": 6.223, "beta": 125.29}, "sites": [["Ra", "4i", 0.2487, 0, 0.7474], ["Ac", "2a", 0, 0, 0], ["Ru", "2d", 0, 0.5, 0.5], ["O", "4i", 0.2769, 0, 0.2424], ["O", "8j", 0.018, 0.2753, 0.2958]], "relaxed_in": "r²SCAN", "before_relaxation": {"source": "a guess, made by putting other elements into another crystal's structure, with its cell estimated from like compounds, by learned potentials and a fit to DFT's volumes", "space_group": "C2/m", "cell": {"a": 10.624, "b": 6.134, "c": 6.209, "beta": 125.1}, "sites": [["Ra", "4i", 0.2483, 0, 0.7454], ["Ac", "2a", 0, 0, 0], ["Ru", "2d", 0, 0.5, 0.5], ["O", "4i", 0.2736, 0, 0.2258], ["O", "8j", 0.0263, 0.2712, 0.3005]]}}, "notes_on_the_results": {"notes": ["Through its 12 O, Ra shares faces with 6 Ra, 4 Ac and 4 Ru, and corners with 12 Ra. Through its 6 O, Ac shares faces with 8 Ra, and corners with 6 Ru. Through its 6 O, Ru shares faces with 8 Ra, and corners with 6 Ac.", "Another structure of this formula, one built by analogy with a form of Ba₂LaRuO₆, in space group R-3, is level with the crystal, and has nearly the same volume.", "The relaxed crystal is itself among the listed phases, one built by analogy with a form of Ba₂LaRuO₆.", "Without a U, the gap in r²SCAN of a compound with moments on an open d shell can be several times too narrow."]}, "run_times": {"relaxation_and_ground_state": ["The learned potential PET-MAD, first guess at the structure, which DFT may not use (10 atoms): 17 s on 4 vCPUs (Intel Xeon).", "r²SCAN single point, 10 runs: from 10 s (10 atoms, 60 k-points, light settings) to 73 s (20 atoms, 36 k-points, spin-polarised, light settings) on 4 vCPUs (Intel Xeon), summing to 7.1 min.", "r²SCAN single point, 4 runs (spin-polarised): from 15 s (20 atoms, 32 k-points, light settings) to 40 s (20 atoms, 120 k-points) on 16 vCPUs (Intel Xeon), summing to 1.9 min.", "r²SCAN relaxation (10 atoms, 60 k-points, spin-polarised, 7 steps): 55 s on 16 vCPUs (Intel Xeon).", "r²SCAN single point with band energies, 3 runs (20 atoms, spin-polarised): from 21 s (24 k-points, bands at 14 k-points) to 76 s (120 k-points, bands at 85 k-points) on 16 vCPUs (Intel Xeon), summing to 2.2 min.", "r²SCAN+SOC single point with band energies (20 atoms, 24 k-points, bands at 14 k-points): 2.9 min on 16 vCPUs (Intel Xeon).", "Together these used 2.6 vCPU-hours."]}}